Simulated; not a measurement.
{"formula": "ScMoO2", "space_group": "C2/c", "property": "altermagnetism and spin splitting", "method": {"name": "r²SCAN+U (U = 2.7 eV on Mo)", "program": "our DFT code", "known_error": "Its classing of a given order agreed with a second analysis for all 137 antiferromagnets in our tests, so it is as sure as the calculated order and structure."}, "notes": ["The remaining notes are on the crystal's structure and ground state.", "In r²SCAN+U, our DFT code puts Mo₂O₃, of which our lists have no measured sample, 0.2 eV per Mo below a mixture of Mo and MoO₂, with the metal at its fitted energy. VASP, whose U acts on other orbitals, puts it 0.1 eV above. So the energy of a reaction in which trivalent Mo changes its valence is unsure by a few tenths of an eV per Mo, which can bear on the energy above the hull.", "A non-collinear magnetic order, of which none was calculated, may be lower.", "The gap in r²SCAN+U may be too narrow, but a U on Mo or W can also open a gap in a crystal that is really a metal.", "r²SCAN+U can choose the wrong magnetic order, or give one to a crystal that really has none."], "caution": "The crystal's structure or ground state is in some doubt; see the notes after the results.", "values": {"is_altermagnet": false, "largest_spin_moment_within_a_sphere_μB": 2.13}, "structure": {"cell": {"a": 12.768, "b": 3.187, "c": 5.553, "beta": 98.29}, "sites": [["Sc", "4c", 0.25, 0.25, 0], ["Mo", "4e", 0, 0.2039, 0.25], ["O", "8f", 0.1681, 0.2461, 0.3057]], "relaxed_in": "r²SCAN+U (U = 2.7 eV on Mo)", "starting_structure": "a calculated one from the Alexandria database"}, "ground_state": {"method": "r²SCAN+U", "program": "our DFT code", "energy_above_hull_meV_per_atom": 277, "magnetic_order": "antiferromagnetic"}, "notes_on_the_results": {"notes": ["In the calculated order, spins are opposed in all of the Mo–Mo pairs at 3.07 Å and in all at 3.19 Å. The real crystal's pattern can be another.", "It isn't an altermagnet, since a translation takes one spin's atoms to the other's, which makes the two spins' bands the same at every k-point. None of the orders that were searched is one.", "The remaining notes are on the crystal's structure and ground state.", "The crystal's relaxation began in space group R-3m with 4 atoms in the primitive cell, and didn't keep that symmetry.", "The lowest calculated mixture of competing phases rests on the fitted energy of Mo, with which that metal's compounds are usually off by 0.1 eV for each of its atoms, and seldom by over 0.3. Alloys and other metal-rich compounds of Mo are left out in r²SCAN+U, and one of them might lower the mixture.", "A U works against bonds between atoms of Mo or W, and favours moments in their place: in our tests with r²SCAN, it removed the pairs of MoO₂'s measured structure, and took the real La₂Mo₂O₇ from 9 to 67 meV per atom above the hull. Here such atoms have moments and lie near enough to bond, so those moments, the structure and any gap may be false, and the crystal may seem more stable than it is."]}}